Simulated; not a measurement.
{"formula": "Ba2Au2In", "space_group": "P4/mbm", "property": "optical response and colour of a metal", "method": {"name": "r²SCAN", "program": "dft", "known_error": "In our tests on 21 metals, its reflectance near 633 nm missed the measured one by 4 percentage points in the median, but by 19 to 28 in copper, TiN and AuAl₂, and in an earlier test by 38 in VN."}, "notes": ["The spectrum is that of independent particles, without local fields or spin–orbit coupling. The free electrons' damping isn't calculated, but taken as 0.1 eV. The transitions between bands are smeared by 0.1 eV, and their lifetimes, which would smooth peaks and dips, are left out.", "A reflectance is a flat surface's at normal incidence, and the colour is that of its mirror reflection in daylight. They and ε are means over polarisations. The film is free-standing and has that mean ε, and the sunlight is AM1.5G. The sphere is far smaller than the wavelength, and a value for a range is a mean over photon energy. The dip is the lowest clear local minimum from 390 to 750 nm, and its place is only rough.", "r²SCAN puts the filled d bands of Au too high, so any transitions from them begin too low, in a true metal by some tenths of an eV.", "The lowest plasmon is taken as the first energy at which ε₁ rises through zero with an ε₂ under 2, or under 5 if that zero is sharp. The strongest peak of energy loss can lie far higher. Over 8 eV ε₁ often grazes zero, so the plasmon can be many eV wide, and another zero could have counted. Its energy hasn't been tested against measurement."], "caution": "The crystal's structure or ground state is in some doubt; see the notes after the results.", "values": {"unscreened_plasma_energy_of_free_electrons_eV": 3.36, "least_unscreened_plasma_energy_over_polarisations_eV": 3.21, "polarisation_of_plasmon_and_onset": "along c", "lowest_plasmon_eV": 8.63, "interband_onset_eV": null, "reflectance_percent": {"450 nm": 43, "550 nm": 45, "633 nm": 45, "650 nm": 48}, "permittivity_at_633_nm": {"ε1": -1.1, "ε2": 9.2}, "dip_in_reflectance": {"wavelength_nm": 390, "reflectance_percent": 33}, "interband_ε2": {"0.5 eV": 77, "0.75 eV": 34, "1 eV": 24, "1.25 eV": 14, "1.5 eV": 13, "2 eV": 9.6, "3 eV": 5.8, "5 eV": 4.8}, "plasmonic_quality_−ε1/ε2_at_633_nm": 0.12, "colour_CIELAB": {"L*": 73, "a*": -1, "b*": 2, "C*": 2}, "sunlight_absorbed_by_an_opaque_piece_percent": 42, "daylight_through_a_10_nm_film_percent": 39, "width_of_hyperbolic_range_eV": 0.0, "absorption_of_a_small_sphere_in_water_um2_per_um3": {"400 to 700 nm": 30, "700 to 1350 nm": 9.0}, "mean_interband_ε2_from_800_to_2500_nm": 27}, "structure": {"cell": {"a": 8.501, "c": 4.363}, "sites": [["Ba", "4g", 0.1788, 0.6788, 0], ["Au", "4h", 0.3785, 0.8785, 0.5], ["In", "2b", 0, 0, 0.5]], "relaxed_in": "r²SCAN", "starting_structure": "a calculated one from the Alexandria database"}, "ground_state": {"method": "r²SCAN", "program": "dft", "energy_above_hull_meV_per_atom": 46, "magnetic_order": "none"}, "notes_on_the_results": {"notes": ["The free electrons' plasma energy is 3.36 eV (3.2 across c and 3.6 along c). The plasmon is given for light polarised along c, where the crystal conducts best. That polarisation's ε₁ first rises through zero at 2.26 eV, but with an ε₂ of 4.8 that is too damped to count as a plasmon. With such a loss a zero counts only if its width is under a fifth of its energy, and this one's width is 2.00 eV. The lowest zero that is sharp, or has little loss, is the plasmon at 8.63 eV.", "For light polarised along c, the ε₂ of the transitions between bands is already over 1 at 0.3 eV, the lowest energy that is looked at, so no onset is given. A clear window, in which it stays under 1 just above the plasmon, is looked for only where the plasmon lies under 5 eV.", "Between 0.5 and 5 eV, a small sphere of it in water absorbs with its most prominent peak at 1.89 eV, where its cross-section for each volume is 28 μm² per μm³ and ε is −3.5 + 4.4i for the polarisation that absorbs most. By 5 eV that cross-section has risen further, to 87. The sphere's plasmon needs ε₁ near −3.5 and a small ε₂.", "From 2.26 eV to 5.35 eV, ε₁ is negative for one polarisation and positive for another. But to count as hyperbolic it has to be larger in size than ε₂ in both, and no such range is 0.05 eV wide. Within that stretch it comes nearest at 4.41 eV, where ε is −1.8 + 4.5i across c and 2.2 + 5.3i along c.", "The remaining notes are on the crystal's structure and ground state.", "Another structure of this formula, one from Alexandria in space group C2/c, lies 18 meV per atom below the crystal."]}, "run_times": {"this_property": ["r²SCAN single point with independent-particle optics (10 atoms, 180 k-points, 45-point k-mesh for the optics, 179 bands, k·p interpolation between the k-points): 99 s on 4 vCPUs (Intel Xeon)."]}}